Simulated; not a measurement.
{"title": "the first reaction of Cl₂ near the Si–Si back bond of (*Si)SiCl₃, on Si(100)-(2×1), with one H on each dimer atom (after 2 HCl)", "sort": "an etchant's first reaction at a bond", "process": "chemical etching, by neutral molecules or atoms in a vacuum, with no ions, light or solvent", "equation": "the surface + Cl₂(g) → Cl (on a further Si47 and a further Si56) + Cl (on a further Si52), with the surface's Si47–Si56 parted", "notation": "A star marks an atom that is bound to the rest of the solid, a dot a dangling bond, and (g) one molecule or atom in the gas.", "surface": "Si(100)-(2×1), with one H on each dimer atom. On the reacting Si atom, Cl took the place of H. The surface had already been through (*Si)₂(*SiH)SiCl + HCl(g) → (*Si)₂SiCl₂ + *SiH₂. Then came (*Si)₂SiCl₂ + HCl(g) → (*Si)SiCl₃ + *SiH. Each earlier step gave the lowest such product that a search found, whatever its barrier.", "molecules": ["Cl₂, chlorine"], "method": {"slab": "The slab was cut from the bulk crystal, with 7 atomic layers and an H-capped back. The lowest 2 layers and their H are held. For this record DFT relaxed all but the 32 held atoms of the slab's 84 (Si₅₆H₂₅Cl₃), in a periodic cell of 10.87 by 10.87 Å at 90° (1.18 nm²) that is 27.5 Å high.", "dft": "Plane-wave PAW DFT, with a cutoff of 510 eV (around which the plane waves fade out), a 2×2 mesh of k-points shifted from Γ by 0.5 and 0.5 of a step, Gaussian smearing of 0.01 eV and a dipole correction. Each gas is one molecule in a box, at the same cutoff. Structures were converged on r²SCAN+rVV10's own forces, to 0.03 eV/Å unless a doubt says otherwise, by our optimiser, in which a learned potential only chooses the next point. Each energy is then a single point with a search for lower electronic states, magnetic ones included. The values in HSE06-D3(BJ), rev-vdW-DF2 and RPBE are such single points on r²SCAN+rVV10's structures, and not those methods' own minima or saddles. RPBE has no dispersion term, so can put a state that dispersion binds, as it does a large adsorbed molecule, far too high.", "search": "Paths were searched with the potential PET-MAD (PET-MAD-S 1.6, learned from r²SCAN without spin), with D3(BJ) added. From 3 choices of reacting atoms it relaxed 111 poses with the bonds half made, tried to climb from 19 of them to saddles, and drove the bonds from 10 other starts, and found 14 paths, repeats included. The choices were of these sorts: end on; side on. 5 of the lowest paths were then tried in DFT. The record gives one that runs downhill from the gas if there is one, and otherwise the lowest, preferring those without side reactions. Each saddle has a negative curvature in DFT, and was followed down on both sides. A lower path, or another reaction altogether, may exist. Any barrier between the gas and the path's start wasn't searched for in DFT. Beside those counts, a second search from 36 new starts, with another learned potential, offered DFT two further paths. Paths that begin after some other reaction were refused.", "zero_point_terms": "They are harmonic, from the vibrations of 10 atoms at and around the reacting bonds, with all the others held.", "warnings": "The optimiser's points go through the program's interface for dynamics, which can warn of a trajectory's energy whenever the search jumps to an unrelated structure. A real change of electronic state at a given structure shows against its single point, and is then listed as a doubt."}, "known_errors": ["Where 17 saddles from the same search were set against experiments, mostly for small molecules on silicon and metals, r²SCAN+rVV10's energy from the gas was off by 0.38 eV on average (70% of their mean size), and too low in 16. Against seven measured activation energies of eliminations from silanes, halodisilanes and germanes in the gas, r²SCAN+rVV10 with zero-point terms was off by 0.18 eV on average (8%), and missed our mark on the changes between like reactions (0.28 eV off, or about 100% of their mean size). On those molecules ωB97M-V (7%) and CCSD(T) (5%) met our marks. The highest step of one atom's removal didn't predict the measured activation energies of eight whole etches of Si and SiO₂, and missed our mark. Three of those, all by halogens or their atoms, had a stage for which no path to a stable product was found, and the other five were off by 0.8 eV on average (about 80%).", "In a random 44 steps with a whole barrier, a harder search from another seed moved that by a mean 0.04 eV (3%), and lowered no highest saddle by over 0.05 eV, but in two it found only a barrier 0.3 or 0.5 eV (5 or 48%) higher. Of eight with a partial or stray path, it lowered one by 1.05 eV (75% of those barriers' mean). Of 11 with no barrier, it gave a saddle in one. ", "Energies are electronic ones, extrapolated to no smearing, with no zero-point, thermal or entropy terms and no spin–orbit coupling. They hold for this slab and coverage, and the slab's size wasn't varied for this case.", "A surface that earlier steps prepared may not be in its lowest form. ", "Only this bond was searched, so the etchant may react more easily at another. "], "doubts": ["This is the flat monohydride, whereas a wafer that was last cleaned in HF is rougher and richer in H.", "Some of these results are doubtful; see the notes after them."], "reacting_bonds": {"mechanism_searched": "A search for the cleavage of just this bond found no path from the whole etchant and surface. So this one asked only for one Cl–Cl bond's parting beside it, and the equation tells what followed.", "how_the_search_began": "end on", "bonds_to_break": ["Cl85–Cl86"], "pairs_that_the_search_drew_together": ["Si48–Cl85"]}, "outcome": "One saddle was found on the path.", "values": [{"quantity": "barrier", "definition": "The energy of the saddle less that of the path's start.", "eV": {"r²SCAN+rVV10": 0.39, "HSE06-D3(BJ)": 0.6, "rev-vdW-DF2": 0.3, "RPBE": 0.75}, "agreement": "The slab's 3 methods with dispersion span 0.30 eV, or 77% of r²SCAN+rVV10's value.", "zero_point_term_to_add_eV": {"r²SCAN+rVV10": -0.01}}, {"quantity": "saddle's energy from the gas", "definition": "The energy of the saddle less that of the reactants apart. It's negative where the saddle lies below the gas's level.", "eV": {"r²SCAN+rVV10": 0.15, "HSE06-D3(BJ)": 0.32, "rev-vdW-DF2": 0.05, "RPBE": 0.94}, "agreement": "The slab's 3 methods with dispersion agree on the sign, and span 0.27 eV, or 180% of r²SCAN+rVV10's value. RPBE, without dispersion, has the same sign as r²SCAN+rVV10.", "zero_point_term_to_add_eV": {"r²SCAN+rVV10": 0.0}}, {"quantity": "reverse barrier", "definition": "The energy of the saddle less that of the path's end.", "eV": {"r²SCAN+rVV10": 0.81, "HSE06-D3(BJ)": 0.98, "rev-vdW-DF2": 0.66, "RPBE": 0.6}, "agreement": "The slab's 3 methods with dispersion span 0.32 eV, or 40% of r²SCAN+rVV10's value.", "zero_point_term_to_add_eV": {"r²SCAN+rVV10": -0.02}}, {"quantity": "largest rise", "definition": "Each method's own largest rise from one state to a later one, between the reactants and the products, among the states that it calculated. In r²SCAN+rVV10 it's from the path's start to the saddle.", "eV": {"r²SCAN+rVV10": 0.39, "HSE06-D3(BJ)": 0.6, "rev-vdW-DF2": 0.3, "RPBE": 0.94}, "agreement": "The slab's 3 methods with dispersion span 0.30 eV, or 77% of r²SCAN+rVV10's value.", "zero_point_term_to_add_eV": {"r²SCAN+rVV10": -0.01}}, {"quantity": "adsorption energy", "definition": "The energy of the path's start less that of the reactants apart. It's negative where the gas binds, before it reacts. Only places near the reacting sites were searched.", "eV": {"r²SCAN+rVV10": -0.25, "HSE06-D3(BJ)": -0.28, "rev-vdW-DF2": -0.24, "RPBE": 0.19}, "agreement": "The slab's 3 methods with dispersion agree on the sign, and span 0.04 eV, or 16% of r²SCAN+rVV10's value. RPBE, without dispersion, has the opposite sign to r²SCAN+rVV10.", "zero_point_term_to_add_eV": {"r²SCAN+rVV10": 0.01}}, {"quantity": "reaction energy", "definition": "The energy of the path's end less that of the reactants apart. It's negative where the step releases energy. The product is the minimum in which this path ends, and may not be the lowest.", "eV": {"r²SCAN+rVV10": -0.67, "HSE06-D3(BJ)": -0.67, "rev-vdW-DF2": -0.61, "RPBE": 0.35}, "agreement": "The slab's 3 methods with dispersion agree on the sign, and span 0.06 eV, or 9% of r²SCAN+rVV10's value. RPBE, without dispersion, has the opposite sign to r²SCAN+rVV10.", "zero_point_term_to_add_eV": {"r²SCAN+rVV10": 0.03}}], "rate_constants": {"about": "log₁₀ of rates in s⁻¹ over one saddle at one site, by harmonic transition-state theory. Each takes its method's energies, and r²SCAN+rVV10's quantum vibrations of the atoms that the zero-point terms cover, with those under 50 cm⁻¹ raised to that. The spread is that of the methods with dispersion. It isn't the whole error, since tunnelling, other paths, anharmonic motion and the other atoms' entropy are left out. None is given where a barrier is too low for the theory, or from a molecule that the method binds by under 3kT. They haven't been checked against measurements, and aren't rates of growth or etching.", "tables": [{"of": "From the gas over the saddle. It's for a free site and an ideal gas at 1 Torr, and holds while adsorbed molecules mostly desorb again. None is given where they would mostly fill the site.", "rates": [{"celsius": 25, "log10_per_second": {"r²SCAN+rVV10": -0.7, "HSE06-D3(BJ)": -3.6, "rev-vdW-DF2": 0.9, "RPBE": -14.1}, "spread_in_decades": 4.5}, {"celsius": 250, "log10_per_second": {"r²SCAN+rVV10": 0.7, "HSE06-D3(BJ)": -0.9, "rev-vdW-DF2": 1.6, "RPBE": -7.0}, "spread_in_decades": 2.5}, {"celsius": 600, "log10_per_second": {"r²SCAN+rVV10": 1.6, "HSE06-D3(BJ)": 0.6, "rev-vdW-DF2": 2.1, "RPBE": -3.0}, "spread_in_decades": 1.5}]}, {"of": "From the path's start over the saddle. The molecule can desorb instead, so this doesn't rank gases by how readily they react.", "rates": [{"celsius": 25, "log10_per_second": {"r²SCAN+rVV10": 5.2, "HSE06-D3(BJ)": 1.7, "rev-vdW-DF2": 6.8, "RPBE": null}, "spread_in_decades": 5.1}, {"celsius": 250, "log10_per_second": {"r²SCAN+rVV10": 8.0, "HSE06-D3(BJ)": 6.1, "rev-vdW-DF2": 9.0, "RPBE": null}, "spread_in_decades": 2.9}, {"celsius": 600, "log10_per_second": {"r²SCAN+rVV10": 9.6, "HSE06-D3(BJ)": 8.4, "rev-vdW-DF2": 10.1, "RPBE": null}, "spread_in_decades": 1.7}]}, {"of": "Backwards from the path's end over the saddle.", "rates": [{"celsius": 25, "log10_per_second": {"r²SCAN+rVV10": -0.6, "HSE06-D3(BJ)": -3.5, "rev-vdW-DF2": 2.0, "RPBE": 3.1}, "spread_in_decades": 5.5}, {"celsius": 250, "log10_per_second": {"r²SCAN+rVV10": 5.3, "HSE06-D3(BJ)": 3.6, "rev-vdW-DF2": 6.7, "RPBE": 7.4}, "spread_in_decades": 3.1}, {"celsius": 600, "log10_per_second": {"r²SCAN+rVV10": 8.4, "HSE06-D3(BJ)": 7.4, "rev-vdW-DF2": 9.3, "RPBE": 9.6}, "spread_in_decades": 1.9}]}]}, "states": {"about": "All of these are r²SCAN+rVV10's, unless a key names another method. An atom's number is its place in the cell, and a bonded neighbour is any atom within about 1.3 times the sum of the covalent radii, which at a saddle can be a mere contact. Energies count from the surface before the step, with any arriving gas far away. An imaginary wavenumber is from DFT's curvature along a direction that the optimiser's model gave, so its size is a lower limit. Stiff vibrations are the harmonic ones above 1300 cm⁻¹, of the atoms around the reacting bonds alone. Bader's charges are left out where their basins were doubtful, and on a slab with covalent bonds between like atoms, where their signs can mislead. Löwdin's are on another scale, and are too positive by the electrons that their orbitals miss, as their mean shows. A slab's gap and edges are those of the whole thin slab at its k-points, surface states and underside included, so they aren't the material's own. Those points omit Γ, so they can overstate even the slab's gap, and serve only to compare states. Where a molecule has no bound empty level, its LUMO is a state of its box. The dipole is the whole cell's, and is positive where its positive end is on top.", "in_order": [{"state": "the surface before the step", "is": "a minimum", "stiff_vibrations_per_cm": [2199], "bonded_neighbours_Å": {"Si48": "Si56 2.37, Si49 2.39, Si33 2.39, Si36 2.40"}, "loewdin_charges_e": {"Si48": -0.01, "mean of all atoms": 0.04}, "gap_eV": {"r²SCAN+rVV10": 1.8, "HSE06-D3(BJ)": 2.24}, "band_edges_from_the_vacuum_eV": {"r²SCAN+rVV10": {"highest_filled": -5.53, "lowest_empty": -3.72}, "HSE06-D3(BJ)": {"highest_filled": -5.79, "lowest_empty": -3.55}}, "dipole_e_Å": -0.14}, {"state": "the arriving gas", "is": "a molecule of Cl₂", "lengths_Å": {"Cl85–Cl86": 1.99}, "bonded_neighbours_Å": {"Cl85": "Cl86 1.99", "Cl86": "Cl85 1.99"}, "loewdin_charges_e": {"Cl85": 0.05, "Cl86": 0.05, "mean of all atoms": 0.05}, "homo_lumo_gap_eV": {"r²SCAN+rVV10": 3.47, "HSE06-D3(BJ)": 4.75}}, {"state": "the path's start", "is": "a minimum", "energy_eV": -0.25, "lengths_Å": {"Cl85–Cl86": 2.0, "Si48–Cl85": 5.27}, "stiff_vibrations_per_cm": [2129], "bonded_neighbours_Å": {"Si48": "Si56 2.37, Si33 2.39, Si49 2.39, Si36 2.40", "Cl85": "Cl86 2.00", "Cl86": "Cl85 2.00"}, "loewdin_charges_e": {"Si48": 0.0, "Cl85": 0.05, "Cl86": 0.03, "mean of all atoms": 0.04}, "gap_eV": {"r²SCAN+rVV10": 1.36, "HSE06-D3(BJ)": 2.11}, "dipole_e_Å": -0.17}, {"state": "the saddle", "is": "a saddle", "energy_eV": 0.15, "lengths_Å": {"Cl85–Cl86": 2.29, "Si48–Cl85": 4.07}, "imaginary_wavenumber_per_cm": 94, "stiff_vibrations_per_cm": [2203], "bonded_neighbours_Å": {"Si48": "Si56 2.37, Si33 2.39, Si36 2.40, Si49 2.42", "Cl85": "Cl86 2.29, Si47 2.56, Si56 2.61", "Cl86": "Cl85 2.29"}, "loewdin_charges_e": {"Si48": -0.01, "Cl85": -0.01, "Cl86": -0.24, "mean of all atoms": 0.04}, "gap_eV": {"r²SCAN+rVV10": 0.95, "HSE06-D3(BJ)": 1.39}, "dipole_e_Å": -0.48, "other_bonds_since_the_reactants": "Si47–Cl85 and Si56–Cl85 formed"}, {"state": "the path's end", "is": "a minimum", "energy_eV": -0.67, "lengths_Å": {"Cl85–Cl86": 3.29, "Si48–Cl85": 3.59}, "stiff_vibrations_per_cm": [2232], "bonded_neighbours_Å": {"Si48": "Si56 2.37, Si36 2.40, Si33 2.41, Si49 2.41", "Cl85": "Si56 2.16, Si47 2.29", "Cl86": "Si52 2.24"}, "loewdin_charges_e": {"Si48": -0.02, "Cl85": 0.01, "Cl86": -0.42, "mean of all atoms": 0.04}, "gap_eV": {"r²SCAN+rVV10": 1.12, "HSE06-D3(BJ)": 1.56}, "dipole_e_Å": -0.41, "other_bonds_since_the_reactants": "Si47–Cl85, Si52–Cl86 and Si56–Cl85 formed, and Si47–Si56 parted"}]}, "structures": {"about": "Positions in Å of the reacting groups and the atoms that hold them, with the vacuum along +z. The minima and saddles are r²SCAN+rVV10's. The slab is periodic in its plane, so two bonded atoms may be printed a cell apart.", "the path's start": "Si33 -0.05 5.44 12.51; Si36 2.76 2.83 12.41; Si47 -1.35 1.22 13.68; Si48 1.29 4.02 13.89; Si49 1.61 5.04 16.03; Si52 5.56 2.66 15.04; Si56 0.42 2.07 14.93; Cl85 -2.12 2.46 17.59; Cl86 -3.80 2.26 18.67", "the saddle": "Si33 -0.06 5.42 12.50; Si36 2.77 2.85 12.39; Si47 -1.40 1.24 13.80; Si48 1.32 4.05 13.89; Si49 1.68 5.20 15.98; Si52 5.57 2.54 15.03; Si56 0.58 2.11 15.04; Cl85 -1.81 2.51 15.99; Cl86 -3.17 3.24 17.68", "the path's end": "Si33 -0.04 5.39 12.53; Si36 2.85 2.82 12.38; Si47 -1.61 1.11 13.60; Si48 1.48 4.10 13.87; Si49 1.90 5.38 15.87; Si52 5.83 2.48 15.41; Si56 1.21 2.24 15.31; Cl85 -0.93 2.06 15.57; Cl86 -3.67 3.11 17.07"}, "notes_on_the_results": {"doubts": ["By the path's end, Si47–Si56 parted too. The search didn't ask for that, and the energies include it.", "Another proposed path, which might be lower, came to nothing in DFT. The etchant had already reacted where the path began."]}, "run_times": ["r²SCAN+rVV10 relaxation, with the learned potential PET-MAD choosing the steps, 15 runs (80 to 86 atoms): 34 to 103 s each on 16 vCPUs (AMD EPYC, Intel Xeon, Intel Xeon 6975P-C).", "r²SCAN+rVV10 single point, with a search for lower electronic states, 18 runs (80 to 86 atoms): 43 to 161 s each on 16 vCPUs (AMD EPYC, AMD EPYC 9755, Intel Xeon, Intel Xeon Platinum 8488C).", "search for the lowest product with the learned potential PET-MAD and D3(BJ), 3 runs (82 to 86 atoms): 110 to 230 s each on 16 vCPUs (AMD EPYC).", "r²SCAN+rVV10 relaxation of a molecule in the DFT code, with the learned potential PET-MAD choosing the steps, 4 runs (2 to 5 atoms): 10 to 20 s each on 8 vCPUs (AMD EPYC, Intel Xeon).", "r²SCAN+rVV10 single point of a molecule in the DFT code, with a search for lower electronic states, 4 runs (2 to 5 atoms): 13 to 21 s each on 8 vCPUs (AMD EPYC).", "relaxations with the learned potential PET-MAD and D3(BJ) (84 atoms): 174 s on 8 vCPUs (AMD EPYC).", "search for the step's paths with the learned potential PET-MAD and D3(BJ), 2 runs (86 atoms): 1,904 to 4,349 s each on 16 vCPUs (AMD EPYC).", "starts for a second search with the learned potential PET-MAD and D3(BJ), 2 runs (86 atoms): 181 to 281 s each on 8 vCPUs (AMD EPYC, Intel Xeon).", "searches for saddles and their ends with a learned potential, and not DFT, 2 runs (86 atoms): 165 to 242 s each on one shared H100.", "r²SCAN+rVV10 search for saddles and their ends in the DFT code, with the learned potential PET-MAD choosing the steps, 2 runs (86 atoms): 2,447 to 6,282 s each on 16 vCPUs (AMD EPYC, Intel Xeon).", "first guesses at the step's saddles with the learned potential PET-MAD and D3(BJ) (86 atoms): 222 s on 16 vCPUs (AMD EPYC).", "relaxations with a learned potential, and not DFT (81 atoms): 27 s on one shared H100.", "checks of the proposed structures with the learned potential PET-MAD and D3(BJ) (86 atoms): 37 s on 8 vCPUs (AMD EPYC).", "rev-vdW-DF2 single point, with a search for lower electronic states, 4 runs (81 to 86 atoms): 54 to 85 s each on 16 vCPUs (Intel Xeon).", "RPBE single point, with a search for lower electronic states, 4 runs (81 to 86 atoms): 25 to 55 s each on 16 vCPUs (AMD EPYC, Intel Xeon).", "HSE06-D3(BJ) single point, with a search for lower electronic states (81 atoms): 693 s on 16 vCPUs (Intel Xeon).", "ωB97M-V single point, with a search for lower electronic states (81 atoms): 1,409 s on 16 vCPUs (Intel Xeon).", "rev-vdW-DF2 single point of a molecule in the DFT code, with a search for lower electronic states, 2 runs (2 to 5 atoms): 9 to 12 s each on 8 vCPUs (AMD EPYC).", "RPBE single point of a molecule in the DFT code, with a search for lower electronic states, 2 runs (2 to 5 atoms): 5 to 7 s each on 8 vCPUs (AMD EPYC).", "HSE06-D3(BJ) single point of a molecule in the DFT code, with a search for lower electronic states, 2 runs (2 to 5 atoms): 9 to 13 s each on 8 vCPUs (AMD EPYC).", "ωB97M-V single point of a molecule in the DFT code, with a search for lower electronic states, 2 runs (2 to 5 atoms): 19 to 57 s each on 8 vCPUs (AMD EPYC).", "HSE06-D3(BJ) single point, with a search for lower electronic states, 3 runs (81 to 86 atoms): 13 to 25 s each on one H200.", "ωB97M-V single point, with a search for lower electronic states, 3 runs (81 to 86 atoms): 30 to 33 s each on one H200.", "r²SCAN+rVV10 force constants by finite differences in the DFT code, 7 runs (81 to 86 atoms): 555 to 1,051 s each on 16 vCPUs (AMD EPYC 9755, Intel Xeon 6975P-C).", "r²SCAN+rVV10 force constants by finite differences in the DFT code, 2 runs (2 to 5 atoms): 23 to 55 s each on 8 vCPUs (AMD EPYC).", "single points on a second search's paths with the learned potential PET-MAD and D3(BJ) (86 atoms): 33 s on 4 vCPUs (Intel Xeon).", "rev-vdW-DF2 single points on 3 structures in the DFT code, with a search for lower electronic states (86 atoms): 339 s on 16 vCPUs (Intel Xeon).", "RPBE single points on 3 structures in the DFT code, with a search for lower electronic states (86 atoms): 249 s on 16 vCPUs (AMD EPYC 9755).", "HSE06-D3(BJ) single points on 3 structures in the DFT code, with a search for lower electronic states (86 atoms): 1,635 s on 16 vCPUs (AMD EPYC 9755).", "search for open lines to the bond with the learned potential PET-MAD and D3(BJ) (86 atoms): 703 s on 16 vCPUs (AMD EPYC)."]}